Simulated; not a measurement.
{"material": "amorphous SiO₂/largely crystalline HfO₂ with an oxide layer of 50% Dy and 50% Ra", "family": "dipole layers between amorphous silica and largely crystalline hafnia", "design": {"dopant": "Dy", "codopant": "Ra", "share": 50}, "added_cations_1e14_per_cm2": {"Dy": 3.63, "Ra": 3.63}, "method": "Learned potentials made this structure. NEP89 quenched the two films, and PET-MAD relaxed them, and then, with every mass set to 25 u, melted the middle of the stack at 5000 K, held it at 3200 K for 4.5 ps, cooled it to 1400 K in 9 ps and then to 100 K, and relaxed it. r²SCAN in our DFT code at 500 eV (PAW, Γ point, dipole correction) then relaxed it for up to 12 steps, towards 0.12 eV/Å. Atoms tagged 0 stayed where the potentials put them, and those tagged 2 moved as one body. The undoped stacks' and crystalline oxides' values were calculated beforehand in our DFT code, with the same PAW files. A threshold shift is the vacuum step of a blank, which is the same stack with a layer of HfO₂, less this stack's. The learned potential is poor for open 4f shells, so it melted Y in place of Dy, and only the DFT relaxation tells the two apart. There Dy is trivalent, with its 4f electrons held in the core, so their levels are left out of the gap.", "check_against_measurements": "This method missed its check: for six elements, differences between mean shifts were 0.32 V off, where 0.25 was allowed and predicting no change gives 0.44. That supports a large change's direction, and not its size. The other quantities are unchecked. Measured with Dy alone, in other stacks: about −0.25 V from a 1 nm cap, of which an unknown share reached the interface (Van Elshocht et al., Journal of Vacuum Science and Technology B 27, 209, 2009). No measured shift was compared for Ra.", "limits": "There is no silicon channel, gate metal or fixed charge, and the layer was put at the interface by hand. The potentials have no explicit long-range electrostatics. PET-MAD's energies favour large dipoles more than r²SCAN's do, so it probably exaggerates differences between layers. The slab's free faces can set its gap. The melt's height is fixed by an assumed volume for each oxide, which the added thickness mostly repeats.", "note": "This is one small glass. Its step scatters from glass to glass by 0.6 to 1.2 V, depending on the layer, so only the mean of many is a prediction. A state's shares are as our DFT code divides it among the atoms, and another division would give other shares.", "caution": "Some of these results are doubtful; see the notes after them.", "zero_of_the_shifts": "The blank only adds HfO₂ to HfO₂, which should shift nothing, yet its vacuum step lies 0.26 ± 0.05 V from that of the stack with no layer, for an unknown cause. So the zero of these shifts is unsure by about that much, and those from the blank were mostly more negative than the measured ones.", "threshold_shift_of_all_cells_V": {"mean": -0.805, "standard_error": 0.084, "cells": 126, "mean_from_the_stack_with_no_layer": -0.534}, "r2SCAN": {"vacuum_step_hafnia_less_silica_eV": -1.015, "slab_gap_eV": 3.792, "highest_filled_state_shares": {"Si": 0.0, "O": 0.92, "Hf": 0.05, "Ra": 0.02, "Dy": 0.0}, "lowest_empty_state_shares": {"Si": 0.0, "O": 0.33, "Hf": 0.52, "Ra": 0.15, "Dy": 0.0}, "threshold_shift_V": -0.404, "largest_force_left_eV_per_angstrom": 0.069, "dopants": {"Dy": {"effective_coordination_number": 4.67, "oxygen_bond_angstrom": 2.235, "share_of_its_oxygens_on_Si": 0.44, "share_of_its_oxygens_on_Hf": 0.69}, "Ra": {"effective_coordination_number": 7.4, "oxygen_bond_angstrom": 2.867, "share_of_its_oxygens_on_Si": 0.14, "share_of_its_oxygens_on_Hf": 0.96}}, "Si_O_Si_bridges": 43, "oxygens_on_one_Si": 10, "O_O_bonds": 0}, "structure_from_the_learned_potentials": {"cell_angstrom": [10.5, 10.5, 30.0], "elements": "Si O O Si Si Si Si O O Si Si O Si O O O O O O Si O O Si O O O O Si O Si O Si O O O O O O Si O O O Si O Si O Si Si O Si O Si Si O O Si O O O O O O O Si O Si O O O O O O O O O Hf Hf Hf O O O Hf O Hf O Hf O Hf Hf Hf O O O Hf O O Hf Hf O O Hf Hf O O O Hf O O Hf O O Hf O O O O O Hf Hf O O Hf O O Hf O O Hf Hf O O O O O O O O O O O Hf O O O Ra O O Ra Dy O O Dy O O Dy Ra O O Ra Dy O O", "tags": "000110000011010101110110011001011111011101001111100011011110010010101010121212222212222122112112112121211122111211212122112212222111211211211122111111111111111111", "positions_angstrom": [[0.76, 0.581, 6.072], [4.452, 4.374, 8.238], [8.65, 3.185, 6.961], [4.78, 4.368, 11.984], [9.627, 4.875, 10.717], [4.683, 7.5, 6.772], [5.706, 1.906, 6.165], [0.191, 9.733, 6.779], [2.17, 0.05, 5.42], [8.631, 1.666, 6.372], [6.912, 6.514, 10.855], [5.736, 5.624, 11.498], [9.533, 9.768, 7.922], [9.719, 1.008, 16.074], [4.379, 6.017, 6.159], [1.593, 7.242, 13.253], [1.183, 1.844, 6.998], [1.93, 10.417, 10.839], [9.694, 3.481, 11.516], [6.651, 2.624, 13.546], [5.341, 3.475, 5.9], [5.78, 10.015, 9.298], [7.922, 0.096, 12.893], [3.704, 10.429, 7.675], [3.813, 7.754, 8.128], [4.46, 9.833, 11.425], [0.458, 5.783, 11.118], [9.352, 4.511, 7.565], [2.787, 3.875, 6.262], [9.582, 2.627, 12.895], [4.206, 8.718, 5.781], [0.099, 2.078, 16.937], [10.141, 10.05, 9.41], [8.177, 3.174, 13.53], [5.882, 3.127, 14.857], [3.159, 7.803, 15.722], [7.197, 1.58, 5.622], [7.163, 10.436, 11.479], [3.201, 4.382, 9.267], [9.6, 3.249, 17.509], [8.646, 0.603, 7.615], [3.724, 4.134, 10.762], [1.56, 3.396, 7.209], [2.054, 3.38, 8.754], [2.722, 7.32, 9.223], [4.014, 4.856, 13.304], [1.293, 7.048, 11.687], [3.395, 0.575, 11.26], [1.519, 8.385, 9.031], [7.62, 7.162, 7.92], [9.89, 1.242, 5.379], [4.726, 0.668, 8.705], [5.956, 9.555, 10.853], [3.232, 1.509, 12.519], [8.622, 8.436, 7.917], [0.904, 9.402, 10.137], [6.951, 6.617, 9.266], [3.943, 1.36, 9.924], [5.801, 3.102, 12.24], [9.582, 4.357, 9.161], [0.354, 4.46, 6.93], [0.385, 8.439, 11.393], [4.675, 0.869, 5.445], [4.265, 4.461, 6.614], [8.416, 9.252, 13.638], [3.661, 10.243, 6.05], [2.411, 5.779, 8.976], [8.454, 5.859, 7.336], [2.767, 7.278, 10.922], [5.608, 1.663, 7.782], [9.312, 0.974, 12.656], [6.298, 7.531, 7.033], [9.696, 6.177, 18.256], [6.581, 1.585, 24.619], [9.179, 10.26, 18.993], [5.143, 1.584, 23.093], [4.532, 10.339, 20.398], [10.398, 5.079, 23.089], [6.255, 10.333, 22.806], [9.026, 5.078, 24.557], [3.729, 6.839, 22.613], [10.393, 1.583, 23.09], [1.484, 2.839, 16.47], [5.14, 8.585, 23.098], [3.727, 10.337, 22.61], [7.728, 10.332, 24.191], [8.987, 3.324, 22.605], [3.249, 7.263, 20.568], [7.731, 6.832, 24.191], [7.732, 3.329, 24.189], [8.07, 9.098, 16.875], [6.623, 3.758, 17.494], [3.77, 8.589, 24.571], [2.92, 1.935, 17.916], [0.785, 8.803, 18.233], [8.981, 6.834, 22.606], [0.733, 9.955, 19.9], [6.273, 3.605, 19.564], [1.329, 8.584, 24.618], [7.741, 4.919, 19.564], [2.478, 6.834, 24.195], [8.375, 4.981, 17.534], [6.264, 3.332, 22.798], [10.266, 1.22, 20.923], [2.34, 5.373, 20.506], [3.392, 3.675, 20.576], [1.014, 3.331, 22.798], [6.587, 5.08, 24.618], [9.937, 9.687, 17.056], [10.204, 8.723, 20.982], [4.964, 8.369, 20.998], [2.48, 3.331, 24.192], [5.826, 6.779, 14.876], [2.496, 9.104, 20.498], [1.007, 6.833, 22.805], [4.327, 3.221, 18.756], [1.005, 10.335, 22.804], [4.816, 7.31, 17.04], [2.476, 10.335, 24.195], [9.022, 8.584, 24.561], [3.732, 1.318, 16.077], [8.275, 0.474, 20.57], [3.771, 1.584, 24.567], [3.736, 3.33, 22.609], [5.955, 4.881, 15.796], [6.256, 6.834, 22.807], [1.334, 5.081, 24.618], [10.392, 8.584, 23.091], [5.147, 5.081, 23.094], [3.777, 7.171, 18.694], [8.094, 5.423, 15.606], [6.506, 10.195, 19.908], [8.978, 10.334, 22.604], [5.151, 4.821, 20.848], [4.214, 5.385, 16.481], [6.582, 8.583, 24.621], [1.788, 10.47, 14.643], [4.87, 1.755, 20.981], [1.329, 1.587, 24.619], [10.229, 8.315, 15.533], [3.615, 9.791, 15.451], [3.694, 0.316, 18.693], [3.775, 5.082, 24.563], [9.021, 1.578, 24.564], [10.224, 3.716, 20.048], [5.16, 9.253, 16.708], [4.48, 9.222, 13.896], [1.37, 6.338, 16.923], [2.35, 2.166, 14.35], [0.833, 1.0, 18.0], [2.041, 2.551, 19.704], [3.997, 7.136, 13.656], [8.369, 5.845, 11.224], [6.658, 6.524, 17.418], [7.856, 7.663, 15.332], [7.759, 7.512, 19.941], [6.44, 8.034, 11.273], [0.396, 2.769, 13.758], [6.68, 0.89, 16.859], [0.308, 9.26, 13.7], [6.861, 1.0, 13.772], [7.652, 2.229, 19.99]]}, "structure_after_r2SCAN": {"cell_angstrom": [10.5, 10.5, 30.0], "elements": "Si O O Si Si Si Si O O Si Si O Si O O O O O O Si O O Si O O O O Si O Si O Si O O O O O O Si O O O Si O Si O Si Si O Si O Si Si O O Si O O O O O O O Si O Si O O O O O O O O O Hf Hf Hf O O O Hf O Hf O Hf O Hf Hf Hf O O O Hf O O Hf Hf O O Hf Hf O O O Hf O O Hf O O Hf O O O O O Hf Hf O O Hf O O Hf O O Hf Hf O O O O O O O O O O O Hf O O O Ra O O Ra Dy O O Dy O O Dy Ra O O Ra Dy O O", "tags": "000110000011010101110110011001011111011101001111100011011110010010101010121212222212222122112112112121211122111211212122112212222111211211211122111111111111111111", "positions_angstrom": [[0.76, 0.581, 6.072], [4.452, 4.374, 8.238], [8.65, 3.185, 6.961], [4.83, 4.384, 11.957], [9.598, 4.883, 10.708], [4.683, 7.5, 6.772], [5.706, 1.906, 6.165], [0.191, 9.733, 6.779], [2.17, 0.05, 5.42], [8.631, 1.666, 6.372], [6.933, 6.531, 10.837], [5.872, 5.46, 11.332], [9.533, 9.768, 7.922], [9.336, 1.144, 16.021], [4.379, 6.017, 6.159], [1.423, 7.181, 13.219], [1.183, 1.844, 6.998], [1.972, 10.352, 10.764], [9.528, 3.498, 11.5], [6.462, 2.51, 13.514], [5.341, 3.475, 5.9], [5.725, 9.97, 9.28], [7.862, 0.079, 12.833], [3.704, 10.429, 7.675], [3.813, 7.754, 8.128], [4.491, 9.905, 11.489], [0.476, 5.72, 11.068], [9.352, 4.511, 7.565], [2.787, 3.875, 6.262], [9.386, 2.667, 12.892], [4.206, 8.718, 5.781], [-0.308, 2.223, 16.89], [10.144, 10.064, 9.395], [7.948, 3.155, 13.479], [5.666, 2.983, 14.814], [2.808, 7.887, 15.709], [7.197, 1.58, 5.622], [7.202, 10.389, 11.368], [3.193, 4.394, 9.278], [9.184, 3.383, 17.442], [8.646, 0.603, 7.615], [3.658, 4.241, 10.815], [1.56, 3.396, 7.209], [2.054, 3.38, 8.754], [2.701, 7.317, 9.206], [4.336, 5.005, 13.368], [1.225, 7.026, 11.637], [3.365, 0.593, 11.272], [1.485, 8.354, 8.982], [7.62, 7.162, 7.92], [9.89, 1.242, 5.379], [4.726, 0.668, 8.705], [5.932, 9.544, 10.842], [3.025, 1.523, 12.5], [8.622, 8.436, 7.917], [0.899, 9.379, 10.104], [6.95, 6.654, 9.256], [3.955, 1.369, 9.931], [5.635, 2.98, 12.184], [9.582, 4.357, 9.161], [0.354, 4.46, 6.93], [0.332, 8.409, 11.325], [4.675, 0.869, 5.445], [4.265, 4.461, 6.614], [8.322, 9.212, 13.55], [3.661, 10.243, 6.05], [2.405, 5.78, 8.935], [8.454, 5.859, 7.336], [2.717, 7.285, 10.907], [5.608, 1.663, 7.782], [9.21, 1.012, 12.652], [6.298, 7.531, 7.033], [9.226, 6.34, 18.02], [6.106, 1.796, 24.575], [8.767, 10.441, 18.916], [4.668, 1.795, 23.049], [4.135, 10.517, 20.355], [9.923, 5.29, 23.045], [5.78, 10.544, 22.762], [8.55, 5.289, 24.513], [3.254, 7.05, 22.57], [9.918, 1.794, 23.046], [1.099, 2.953, 16.425], [4.665, 8.796, 23.055], [3.252, 10.548, 22.567], [7.253, 10.543, 24.147], [8.512, 3.534, 22.562], [2.882, 7.411, 20.487], [7.256, 7.042, 24.148], [7.256, 3.539, 24.145], [7.743, 9.249, 16.8], [6.116, 3.934, 17.37], [3.294, 8.8, 24.527], [2.476, 2.094, 17.898], [0.407, 8.971, 18.24], [8.506, 7.044, 22.563], [0.33, 10.142, 19.862], [5.824, 3.824, 19.444], [0.854, 8.795, 24.574], [7.298, 5.09, 19.449], [2.003, 7.044, 24.152], [7.9, 5.097, 17.41], [5.789, 3.543, 22.754], [9.806, 1.433, 20.887], [1.882, 5.561, 20.419], [2.94, 3.857, 20.524], [0.539, 3.542, 22.754], [6.111, 5.29, 24.575], [9.6, 9.823, 16.996], [9.74, 8.959, 20.944], [4.544, 8.561, 20.964], [2.005, 3.542, 24.148], [5.525, 7.028, 14.876], [2.055, 9.207, 20.468], [0.532, 7.044, 22.761], [3.847, 3.416, 18.701], [0.53, 10.545, 22.761], [4.551, 7.37, 16.98], [2.001, 10.546, 24.151], [8.546, 8.794, 24.518], [3.334, 1.424, 16.097], [7.873, 0.682, 20.475], [3.296, 1.795, 24.524], [3.261, 3.541, 22.566], [5.54, 4.911, 15.439], [5.781, 7.045, 22.764], [0.859, 5.292, 24.574], [9.917, 8.795, 23.047], [4.672, 5.292, 23.05], [3.455, 7.242, 18.628], [7.589, 5.433, 15.447], [6.085, 10.387, 19.845], [8.502, 10.545, 22.56], [4.686, 5.008, 20.792], [3.892, 5.5, 16.278], [6.106, 8.794, 24.577], [1.371, 10.516, 14.728], [4.4, 1.942, 20.942], [0.853, 1.798, 24.576], [9.938, 8.337, 15.567], [3.235, 9.872, 15.583], [3.221, 0.461, 18.69], [3.3, 5.293, 24.519], [8.546, 1.789, 24.52], [9.75, 3.918, 19.994], [4.784, 9.345, 16.76], [3.989, 9.415, 13.93], [1.105, 6.389, 17.079], [2.021, 2.091, 14.344], [0.42, 1.151, 17.97], [1.582, 2.734, 19.667], [3.712, 7.317, 13.74], [8.432, 5.967, 11.187], [6.404, 6.737, 17.354], [7.603, 7.718, 15.367], [7.438, 7.736, 19.807], [6.337, 7.999, 11.277], [0.161, 2.928, 13.775], [6.32, 1.039, 16.947], [0.118, 9.112, 13.733], [6.719, 0.9, 13.674], [7.173, 2.399, 19.84]]}, "notes_on_the_results": {"known_limit": "Where our DFT code holds a lanthanide's 4f shell in the core, it uses pslibrary's PAW files with an added f projector. That projector was set by agreement with VASP, so a repeat in VASP isn't wholly independent. "}, "run_times": ["melt and quench of 2 cells with the learned potential PET-MAD, 64 runs (162 atoms): 3,016 to 5,166 s each on 4 vCPUs (AMD EPYC, Intel Xeon).", "r²SCAN relaxation in our DFT code, 126 runs (162 atoms): 286 to 3,027 s each on 16 vCPUs (AMD EPYC, Intel Xeon).", "HSE06 single point in our DFT code, 4 runs (162 atoms): 567 to 840 s each on 16 vCPUs (AMD EPYC)."]}